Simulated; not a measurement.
{"formula": "Ti5MoBi2", "space_group": "I4/mmm", "property": "orbital make-up of the electronic states", "method": {"name": "r²SCAN, with Löwdin's projections of the states", "program": "our DFT code", "known_error": "In our tests on 61 crystals, our DFT code and VASP agreed within 0.05 eV on a centre and 1 point on a share nine times in ten, but another choice of orbitals often changes a share by 10 to 60% of itself, and typically moves a centre by 0.1 eV, or by 0.3 for an early metal's d and 0.7 for a metal's p."}, "notes": ["Our DFT code projects the states on free atoms' orbitals, made orthogonal by Löwdin's method, and our own script averages over energy, so counts and shares are approximate.", "A shell's centre is the mean energy of the middle 80% of its filled states, over all its element's atoms, and its marks are the means around their 10% and 90% points. Its count includes its share of the bonds, so a formally empty shell has one too.", "Energies are from the Fermi level, and states are counted down to −17 eV. A shell may have gaps between its marks, so its centre is a mean and needn't be a level. Weight in a distant band can pull a mark far out, and the centre too.", "Densities of states are of both spins, and are converged to about 5%, except beside narrow peaks and in dips. Those at the Fermi level are averaged over about 0.1 eV, so beside a steep edge they take in its tail.", "The rest of the states lies in shells that aren't named, such as most elements' outer s, or in no orbital, as between the atoms. Most metals' empty p shells aren't projected on, so their neighbours' counts and shares take in part of that weight.", "These states are calculated without spin–orbit coupling, which would split Bi 6p."], "values": {"filled_shells": {"Ti 3d": {"electrons_per_atom": 3.0, "centre_eV": -1.38, "lower_mark_eV": -3.6, "upper_mark_eV": -0.2}, "Mo 4d": {"electrons_per_atom": 5.5, "centre_eV": -1.85, "lower_mark_eV": -3.3, "upper_mark_eV": -1.0}, "Bi 6s": {"electrons_per_atom": 1.6, "centre_eV": -12.03, "lower_mark_eV": -13.1, "upper_mark_eV": -8.3}, "Bi 6p": {"electrons_per_atom": 3.7, "centre_eV": -3.86, "lower_mark_eV": -5.8, "upper_mark_eV": -1.3}}, "states_at_the_fermi_level_per_eV_per_atom": 0.91, "mean_states_per_eV_per_atom_in_ranges_from_the_fermi_level": {"−1.5 to 0 eV": 1.07, "−0.3 to 0 eV": 1.03, "0 to 0.3 eV": 0.82, "0 to 1.5 eV": 1.0}, "shares_at_the_fermi_level_percent": {"Ti 3d": 82, "Mo 4d": 5, "Bi 6p": 4, "Bi 6s": 1, "the rest": 8}, "states_at_the_fermi_level_per_eV_per_atom_of_its_element": {"Ti 3d": 1.2, "Mo 4d": 0.33, "Bi 6s": 0.03, "Bi 6p": 0.14}}, "structure": {"cell": {"a": 4.946, "c": 12.002}, "sites": [["Ti", "2a", 0, 0, 0], ["Ti", "8g", 0, 0.5, 0.1158], ["Mo", "2b", 0, 0, 0.5], ["Bi", "4e", 0, 0, 0.2493]], "relaxed_in": "r²SCAN", "starting_structure": "a calculated one from the Alexandria database"}, "ground_state": {"method": "r²SCAN", "program": "our DFT code", "energy_above_hull_meV_per_atom": 88, "magnetic_order": "none"}, "notes_on_the_results": {"notes": ["Within 1.5 eV of the Fermi level the density of states, per eV and atom and averaged over about 0.1 eV, is highest (1.70) at the lower end of that range. Within 1.5 eV of the Fermi level it is lowest (0.58) at +0.40 eV."]}, "run_times": {"this_property": ["Our DFT code, r²SCAN single point with density of states (8 atoms, 8×8×8 k-mesh, 14×14×14 k-mesh for the density of states): 13 s on 16 vCPUs (AMD EPYC)."]}}